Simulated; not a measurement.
{"series": "Loss of OH from Ga(OH)2Z as a radical, in the gas", "what_changes": "the ligand Z, which stays", "about": "These values are gathered from the members' own records, and the series may have further members that aren't given here. A pair of members is compared in the methods that have both. The methods disagree on it if two put it in opposite orders, each by more than any stated margin, and it's otherwise too close to tell if one is within that margin. Signs are counted likewise. A percentage is null where the mean size is within the margin. Agreement between methods doesn't show that they're right.", "quantities": [{"quantity": "the reaction's enthalpy at 298 K, in kJ/mol", "methods_and_checks": ["Single points, in Gaussian bases, on PBE0-D3(BJ) structures, with shared vibrational and spin–orbit terms. CCSD(T) is in a triple-zeta basis, with MP2's correction to quadruple zeta. A member may never have been made. The check that follows covers only the members that are marked as within it. On 36 measured main-group bond enthalpies (nearly all to H, halogens or alkyls, and none of them to Ga or In), ωB97M-V is off by a mean of 10 kJ/mol (3.1%), and passes the marks that were set beforehand."], "members": [{"member": "GaMe(OH)2 (Z = Me)", "ωB97M-V": 434.6, "PBE0-D3(BJ)": 422.9, "r²SCAN-D4": 422.3, "ωB97M(2)": 443.2, "CCSD(T)": 445.3}, {"member": "GaF(OH)2 (Z = F)", "ωB97M-V": 415.0, "PBE0-D3(BJ)": 404.5, "r²SCAN-D4": 402.6, "ωB97M(2)": 423.2, "CCSD(T)": 428.9}, {"member": "GaCl(OH)2 (Z = Cl)", "ωB97M-V": 415.1, "PBE0-D3(BJ)": 404.6, "r²SCAN-D4": 403.9, "ωB97M(2)": 424.6, "CCSD(T)": 427.9}, {"member": "Ga(NMe2)(OH)2 (Z = NMe2, dimethylamido)", "ωB97M-V": 426.8, "PBE0-D3(BJ)": 413.8, "r²SCAN-D4": 410.8, "ωB97M(2)": 432.7, "CCSD(T)": 435.9}, {"member": "Ga(OH)3 (Z = OH, hydroxo)", "ωB97M-V": 419.9, "PBE0-D3(BJ)": 408.4, "r²SCAN-D4": 405.2, "ωB97M(2)": 428.3, "CCSD(T)": 433.2}], "agreement": {"margin": 4.0, "all methods": {"on_each_member's_sign": {"agree": 5, "disagree": 0}, "on_each_pair's_order": {"agree": 6, "disagree": 0, "too_close_to_tell": 4}}, "PBE0-D3(BJ) against ωB97M-V": {"on_each_member's_sign": {"agree": 5, "disagree": 0}, "on_each_pair's_order": {"agree": 7, "disagree": 0, "too_close_to_tell": 3}, "mean_difference": -11.4, "mean_absolute_difference_as_percent_of_the_mean_size": 2.7, "mean_absolute_difference_in_changes_between_members_as_percent_of_their_mean_size": 12.2}, "r²SCAN-D4 against ωB97M-V": {"on_each_member's_sign": {"agree": 5, "disagree": 0}, "on_each_pair's_order": {"agree": 7, "disagree": 0, "too_close_to_tell": 3}, "mean_difference": -13.3, "mean_absolute_difference_as_percent_of_the_mean_size": 3.2, "mean_absolute_difference_in_changes_between_members_as_percent_of_their_mean_size": 23.6}, "ωB97M(2) against ωB97M-V": {"on_each_member's_sign": {"agree": 5, "disagree": 0}, "on_each_pair's_order": {"agree": 8, "disagree": 0, "too_close_to_tell": 2}, "mean_difference": 8.12, "mean_absolute_difference_as_percent_of_the_mean_size": 1.9, "mean_absolute_difference_in_changes_between_members_as_percent_of_their_mean_size": 14.9}, "CCSD(T) against ωB97M-V": {"on_each_member's_sign": {"agree": 5, "disagree": 0}, "on_each_pair's_order": {"agree": 8, "disagree": 0, "too_close_to_tell": 2}, "mean_difference": 12.0, "mean_absolute_difference_as_percent_of_the_mean_size": 2.8, "mean_absolute_difference_in_changes_between_members_as_percent_of_their_mean_size": 24.0}}}, {"quantity": "the length of the bond that breaks, in Å", "methods_and_checks": ["Relaxed in PBE0-D3(BJ), in the DFT code. On 33 measured gas-phase bond lengths, PBE0-D3(BJ) is off by a mean of 0.009 Å (0.5%), and passes the marks that were set beforehand."], "members": [{"member": "GaMe(OH)2 (Z = Me)", "PBE0-D3(BJ)": 1.785}, {"member": "GaF(OH)2 (Z = F)", "PBE0-D3(BJ)": 1.753}, {"member": "GaCl(OH)2 (Z = Cl)", "PBE0-D3(BJ)": 1.755}, {"member": "Ga(NMe2)(OH)2 (Z = NMe2, dimethylamido)", "PBE0-D3(BJ)": 1.777}, {"member": "Ga(OH)3 (Z = OH, hydroxo)", "PBE0-D3(BJ)": 1.766}]}]}